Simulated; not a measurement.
{"film": "amorphous In–Ga–Zn oxide (In:Ga:Zn = 2:1:3)", "defect": "one added H", "method": "Plane-wave PAW DFT in VASP 6.6.1, with the potentials In_d, Ga_d_GW, Zn, O and H, at 450 eV, in a periodic amorphous cell of about 72 metal atoms, made self-consistent at the one k-point (¼, ¼, ¼). Each run begins with a rough one in PBEsol, which in a charged cell gives a BRMIX warning, as it starts from neutral atoms. Every run is a single point at a structure that r²SCAN relaxed in our DFT code, in a cell that a learned potential had quenched. A defect's structure is a minimum from a search about one site. It needn't be the lowest there, nor its charge the stable one. The cell has one defect for about 100 O, and a uniform background cancels any charge. Its O are matched to the perfect film's by the least movement, which also names any vacant site, and a distance from the defect is from the nearest of that site and its H. r²SCAN and LAK are meta-GGAs, and HSE06 is a screened hybrid. A quadrupole coupling, as NMR sees it, is C_Q = eQV_zz/h, where V_zz is the largest principal value in size of the electric field gradient at the nucleus, with the atoms at rest and no spin. η is that tensor's asymmetry, from 0 to 1, and near 1 the sign of C_Q means little. Q is 2.85783 for ²H, −25.58 for ¹⁷O, 772 for ¹¹⁵In, 107 for ⁷¹Ga and 122 for ⁶⁷Zn, in mb (Pyykkö, Mol. Phys. 116, 1328, 2018), the last good to 8%. The cores are frozen, so their polarisation is left out. The atoms described are any H, any hydroxyl's O, the nearest metal to any H on metal and, where electrons are trapped, the nearby metal or pair of metals whose spheres gain most s electrons in r²SCAN. Beside an H, those must also match the metals that hold the electrons in our DFT code. If that leaves no O or no metal, the most changed one is added, which is that within 4 Å whose 1s level the defect moves most, up or down. In, Ga and Zn count as bonded to O within 2.65, 2.35 and 2.5 Å, and to H within 2.45, 2.2 and 2.25, and H to O within 1.3.", "film's_making": "The film is modelled by 7 cubic, periodic and stoichiometric cells of 162 atoms, with no surface and no hydrogen of their own. A learned potential cooled each from a melt, at 10 K/ps from 1,900 to 700 K, at no pressure. 3 more of this film's cells were dropped for beginning to crystallise. r²SCAN relaxed the cells to zero pressure, though a cube keeps a shear stress of about 1 GPa, and aged them: it put a vacancy (neutral, and +2) or a proton at each O, or a hydride beside each metal atom, relaxed, undid that and relaxed again, and kept any form that was over 0.04 eV lower with no O–O or metal–metal bond. A wider search can still find lower ones. A sputtered or ALD film isn't made so, and its structure may differ.", "known_errors": "Against PySCF's r²SCAN with all electrons in 11 small molecules, the gradients at In, Ga and Zn were on average 10 to 12% too small with the usual potentials, and 2 to 4% with semicore ones, which free the next s and p shells. With either they were about 4% too small at O, and 3% too large at H. In four cells of amorphous InGaZnO₄, semicore potentials raised In's by 10%, Ga's by 9% and Zn's by 4%. No value here is corrected for that. In five defects' cells with the usual potentials, a cutoff of 600 eV or four k-points moved an element's in r²SCAN by under 1% on average. No larger cell was tried, and no second code has repeated a film.", "lab_check": "Against seven measured couplings of Zn, Ga and O in crystalline oxides and hydroxides, r²SCAN's median miss was 20%, which misses our bar of 15%, LAK's 20% and HSE06's 18%. r²SCAN's were 20 to 26% too small at three Ga, 43% at the one Zn, and up to 17% too large at three O. With semicore potentials, which we tried afterwards, its median miss was 18%. We found none at In or H, or in a film.", "series": "Quadrupole couplings: added H atoms in amorphous In–Ga–Zn oxide (In:Ga:Zn = 2:1:3)", "cell": {"name": "cell 7, site 72", "atoms_with_no_defect": "In24 Ga12 Zn36 O90", "side_Å": 12.76, "film's_density_g/cm³": 6.06}, "charge": "+1", "hydrogen_is": "a hydroxyl", "atoms_within_4_Å_of_the_defect_or_described_below,_by_their_numbers_in_this_cell,_xyz_in_Å": "H 162: 0.00 0.00 0.00; O 154: -0.63 -0.67 -0.43; O 131: 1.09 0.57 1.05; Ga 31: 0.33 -2.22 0.14; Zn 38: -2.09 -0.19 1.18; Zn 37: 2.60 0.08 -0.20; O 155: -2.01 1.61 0.51; O 153: 1.93 -1.83 -0.63; Ga 25: 0.77 0.20 2.79; In 10: -0.88 -0.58 -2.71; In 3: -1.30 2.29 -1.36; Zn 59: 1.41 2.49 1.03; O 85: 0.66 2.89 -0.79; O 107: -0.95 -0.47 2.93; O 73: 2.65 0.67 -2.00; O 72: 0.06 -3.01 1.76; O 140: -0.09 1.47 -3.16; O 81: -2.61 0.87 -2.30; O 82: -2.69 -2.09 1.20; O 90: 0.04 -3.64 -1.03; O 128: 0.70 -1.86 -3.30; O 108: -2.34 -2.18 -2.22", "nuclei": [{"nucleus": "²H of atom 162", "is": "a hydroxyl's H", "neighbours_(and_how_many_O_each_metal_has)": "nearest O at 1.012 and 1.62 Å; its O has Ga at 1.91 Å (4 O), Zn at 2.23 Å (5 O), In at 2.30 Å (6 O)", "C_Q_MHz": {"r²SCAN": 0.169, "LAK": 0.165, "HSE06": 0.169}, "η": {"r²SCAN": 0.05, "LAK": 0.06, "HSE06": 0.05}}, {"nucleus": "¹⁷O of atom 154", "is": "a hydroxyl's O", "neighbours_(and_how_many_O_each_metal_has)": "Ga at 1.91 Å (4 O), Zn at 2.23 Å (5 O), In at 2.30 Å (6 O); H at 1.012 Å", "from_the_defect_Å": 1.01, "in_the_perfect_film": "Ga at 1.82 Å (4 O), Zn at 1.96 Å (4 O), In at 2.12 Å (6 O)", "moved_from_there_Å": 0.23, "in_the_perfect_film_in_r²SCAN": {"C_Q_MHz": 5.42, "η": 0.69}, "C_Q_MHz": {"r²SCAN": 4.03, "LAK": 4.12, "HSE06": 4.11}, "η": {"r²SCAN": 0.76, "LAK": 0.87, "HSE06": 0.73}}, {"nucleus": "⁷¹Ga of atom 31", "is": "the most changed metal within 4 Å", "neighbours": "O at 1.82, 1.82, 1.87 and 1.91 Å; nearest metal Ga at 2.89 Å", "from_the_defect_Å": 2.25, "in_the_perfect_film": "O at 1.82, 1.84, 1.84 and 1.90 Å; nearest metal Ga at 2.85 Å", "moved_from_there_Å": 0.1, "in_the_perfect_film_in_r²SCAN": {"C_Q_MHz": 19.5, "η": 0.38}, "C_Q_MHz": {"r²SCAN": -20.2, "LAK": -20.3, "HSE06": -21.2}, "η": {"r²SCAN": 0.26, "LAK": 0.24, "HSE06": 0.24}}], "other_atoms_within_4_Å": {"columns": "the atom (and its neighbours), its distance from the defect in Å, C_Q in MHz in the perfect film in r²SCAN, the same here in r²SCAN, LAK and HSE06, and η here in r²SCAN", "rows": ["O 131 (GaZn2) 1.62 4.68 -3.22 -3.08 -3.36 0.99", "Zn 38 (5 O, was 4 O) 2.41 25.0 -28.1 -28.7 -29.3 0.22", "Zn 37 (5 O, was 4 O) 2.61 -18.7 -18.4 -18.7 -19.2 0.34", "O 155 (InZn2) 2.63 4.67 4.79 4.39 5.06 0.67", "O 153 (Ga2Zn2) 2.73 -2.73 -2.95 -2.95 -3.00 0.51", "Ga 25 (4 O) 2.91 17.2 16.0 16.0 16.7 0.55", "In 10 (6 O) 2.91 82 153 152 164 0.59", "In 3 (5 O) 2.97 178 173 171 179 0.50", "Zn 59 (4 O) 3.04 -16.9 -18.4 -18.6 -19.1 0.67", "O 85 (In2Zn2) 3.07 2.32 -2.41 -2.24 -2.54 0.95", "O 107 (InGaZn2) 3.12 -1.40 1.35 1.27 1.46 0.98", "O 73 (InZn2) 3.39 5.56 5.44 5.10 5.65 0.52", "O 72 (In2GaZn, was InGaZn) 3.48 -4.21 -3.95 -3.78 -4.11 0.48", "O 140 (In3Zn) 3.49 3.63 3.69 3.48 3.85 0.66", "O 81 (In3Ga) 3.58 2.40 2.21 2.12 2.31 0.88", "O 82 (In2Zn2) 3.61 2.94 3.09 2.97 3.22 0.36", "O 90 (Ga2Zn2) 3.79 -1.09 -1.66 -1.63 -1.71 0.46", "O 128 (InGaZn) 3.85 5.87 6.08 5.57 6.37 0.65", "O 108 (InZn3) 3.89 -2.00 -1.91 -1.78 -2.00 0.47"]}, "run_times": ["r²SCAN ground state, with core levels and field gradients, in VASP, 2 runs (162 to 163 atoms): 465 to 680 s each on 16 vCPUs (AMD EPYC, Intel Xeon).", "LAK ground state, with core levels and field gradients, in VASP (163 atoms): 698 s on 16 vCPUs (AMD EPYC).", "HSE06 ground state, with core levels and field gradients, in VASP (163 atoms): 3,557 s on 16 vCPUs (AMD EPYC)."]}